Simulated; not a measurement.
{"series": "O, at the vacancy that N253 leaves in a stack of Si₃N₄ on the polar faces of Al₀.₂₅Ga₀.₇₅N, and in stacks of the same bonding, by the channel's share of Al", "what_changes": "the channel's share of Al", "about": "These values are gathered from the members' own records, and the series may have further members that aren't given here. A pair of members is compared in the methods that have both. The methods disagree on it if two put it in opposite orders, each by more than any stated margin, and it's otherwise too close to tell if one is within that margin. Signs are counted likewise. A percentage is null where the mean size is within the margin. Agreement between methods doesn't show that they're right.", "quantities": [{"quantity": "the binding energy against the free atoms or radicals, in eV, with the Fermi level at mid-gap in the material that each member names", "methods_and_checks": [{"for": ["0%: a vacancy of N, with GaN"], "about": "Plane-wave PAW DFT, with waves that fade out about a cutoff of 510 eV and end at 561, the one k-point (¼, ¼, ¼) and 0.01 eV of Gaussian smearing. The meta-GGA r²SCAN and the screened hybrid HSE06 each relaxed all the atoms, at a fixed lattice. The learned potential PET-MAD proposed the forms. Each defect is in its lowest held charge, and a group such as OH is whole unless a note says otherwise. A layer's band edges are calculated apart, in the same functional on a k-mesh, and lined up by the potential at its inner atoms. They are the bulk material's, and lack a thin layer's confinement, though a monolayer's are those of the lone sheet. A crystal's have r²SCAN's shift from spin–orbit coupling, which nothing else has, and a glass's lie in the tails of its bands. Against 10 measured activation energies of H₂'s reaction with dangling bonds and of the H's loss, with zero-point terms, HSE06 was 0.35 eV off on average (16% of their size). That missed our marks, but beat predicting no change between like cases. The others' mean misses were: HISS 0.36 eV (17%), r²SCAN 0.39 eV (18%). At the Si and Ge of a channel, its barriers counted from H₂ in the gas were on average 0.33 eV too low (21%), and its energies to free an H atom 0.48 eV too high (18%). Some of the measured barriers count from H₂ dissolved in the oxide, which could move that first error by 0.1 eV (6%) either way. Those are all in Si, SiGe, SiC or SiO₂, and no other material's, passivant's or step's energy was checked. r²SCAN's anharmonic X–H stretches were on average 2.6% from 12 measured ones, some of them on free surfaces. That failed our check, as it did no better between like cases than predicting no change. Against 10 measured levels of dangling bonds at Si and SiC under SiO₂, HSE06 was 0.58 eV off on average (28% of the gap). That failed our check, as it did no better between like cases than predicting no change. On Si its +1/0 levels were on average 0.31 eV too low (28%), and its 0/−1 levels 0.13 eV too high (12%). On SiC those of a C adatom over a second-layer C, which may not be the measured centre, were 2.01 eV too high (62%). On the hollow site, which was tried afterwards, its +1/0 level was 0.43 eV too low (13%), and its 0/−1 level 0.92 eV too high (28%). Against 46 measured levels of main-group defects in bulk crystals, placed in the middle of such stacks' channels, HSE06 gave a value for 43, and was 0.13 eV off on average (7% of the gap). That missed our marks, but beat predicting no change between like cases. Against 24 measured levels of transition metals placed likewise, HSE06 was 0.18 eV off on average (13% of the gap). That passed our check. Against 9 measured levels in insulators, which are less surely assigned, HSE06 gave a value for 7, and was 0.54 eV off on average (8% of the insulator's calculated gap), mostly too low. That missed our marks, but beat predicting no change between like cases. Against 36 measured valence offsets at insulators, HSE06 was 0.73 eV off on average (36% of their size), mostly too low. That missed our marks, but beat predicting no change between like cases. HSE06's isotropic hyperfine couplings were a median of 22% from 9 measured ones. That missed our marks, but beat predicting no change between like cases. For Si₃N₄ on the polar faces of GaN, the HSE06 barrier for holes from amorphous Si₃N₄ into GaN, at its (0001) face, is 0.10 eV (23%) over the median of 4 laboratories' measurements, which span 1.6 eV. For Si₃N₄ on the polar faces of GaN, the HSE06 barrier for holes from GaN into amorphous Si₃N₄, at its (000-1) face, is 0.51 eV (11% of the latter layer's calculated gap) under the median of 2 laboratories' measurements. At the nitride's K centre (a dangling bond on Si with three N behind it), HSE06 had the neutral's spin on that Si, as measured, at 6 of 6 sites, and the measured negative U at 2 of 6 sites (with no value at 1). The mean of its two levels was 1.22 eV too low (27% of the gap). This is no independent check. "}, {"for": ["25%: a vacancy of N, with Al₀.₂₅Ga₀.₇₅N"], "about": "Plane-wave PAW DFT, with waves that fade out about a cutoff of 510 eV and end at 561, the one k-point (¼, ¼, ¼) and 0.01 eV of Gaussian smearing. The meta-GGA r²SCAN and the screened hybrid HSE06 each relaxed all the atoms, at a fixed lattice. The learned potential PET-MAD proposed the forms. Each defect is in its lowest held charge, and a group such as OH is whole unless a note says otherwise. A layer's band edges are calculated apart, in the same functional on a k-mesh, and lined up by the potential at its inner atoms. They are the bulk material's, and lack a thin layer's confinement, though a monolayer's are those of the lone sheet. A crystal's have r²SCAN's shift from spin–orbit coupling, which nothing else has, and a glass's lie in the tails of its bands. Against 10 measured activation energies of H₂'s reaction with dangling bonds and of the H's loss, with zero-point terms, HSE06 was 0.35 eV off on average (16% of their size). That missed our marks, but beat predicting no change between like cases. The others' mean misses were: HISS 0.36 eV (17%), r²SCAN 0.39 eV (18%). At the Si and Ge of a channel, its barriers counted from H₂ in the gas were on average 0.33 eV too low (21%), and its energies to free an H atom 0.48 eV too high (18%). Some of the measured barriers count from H₂ dissolved in the oxide, which could move that first error by 0.1 eV (6%) either way. Those are all in Si, SiGe, SiC or SiO₂, and no other material's, passivant's or step's energy was checked. r²SCAN's anharmonic X–H stretches were on average 2.6% from 12 measured ones, some of them on free surfaces. That failed our check, as it did no better between like cases than predicting no change. Against 10 measured levels of dangling bonds at Si and SiC under SiO₂, HSE06 was 0.58 eV off on average (28% of the gap). That failed our check, as it did no better between like cases than predicting no change. On Si its +1/0 levels were on average 0.31 eV too low (28%), and its 0/−1 levels 0.13 eV too high (12%). On SiC those of a C adatom over a second-layer C, which may not be the measured centre, were 2.01 eV too high (62%). On the hollow site, which was tried afterwards, its +1/0 level was 0.43 eV too low (13%), and its 0/−1 level 0.92 eV too high (28%). Against 46 measured levels of main-group defects in bulk crystals, placed in the middle of such stacks' channels, HSE06 gave a value for 43, and was 0.13 eV off on average (7% of the gap). That missed our marks, but beat predicting no change between like cases. Against 24 measured levels of transition metals placed likewise, HSE06 was 0.18 eV off on average (13% of the gap). That passed our check. Against 9 measured levels in insulators, which are less surely assigned, HSE06 gave a value for 7, and was 0.54 eV off on average (8% of the insulator's calculated gap), mostly too low. That missed our marks, but beat predicting no change between like cases. Against 36 measured valence offsets at insulators, HSE06 was 0.73 eV off on average (36% of their size), mostly too low. That missed our marks, but beat predicting no change between like cases. HSE06's isotropic hyperfine couplings were a median of 22% from 9 measured ones. That missed our marks, but beat predicting no change between like cases. For Si₃N₄ on the polar faces of Al₀.₂₅Ga₀.₇₅N, the HSE06 barrier for holes from Al₀.₂₅Ga₀.₇₅N into amorphous Si₃N₄, at its (0001) face, is 0.83 eV (19% of the latter layer's calculated gap) under one laboratory's measurement. For Si₃N₄ on the polar faces of Al₀.₂₅Ga₀.₇₅N, the HSE06 barrier for electrons from Al₀.₂₅Ga₀.₇₅N into amorphous Si₃N₄, at its (0001) face, is 0.70 eV (94%) over one laboratory's measurement. At the nitride's K centre (a dangling bond on Si with three N behind it), HSE06 had the neutral's spin on that Si, as measured, at 6 of 6 sites, and the measured negative U at 2 of 6 sites (with no value at 1). The mean of its two levels was 1.22 eV too low (27% of the gap). This is no independent check. "}], "members": [{"member": "0%: a vacancy of N, with GaN", "note": "At mid-gap HSE06 has the charge +1 when bare, and +1 with the passivant.", "HSE06": 8.7, "HISS": 9.07, "r²SCAN": 8.92}, {"member": "25%: a vacancy of N, with Al₀.₂₅Ga₀.₇₅N", "note": "At mid-gap HSE06 has the charge +1 when bare, and +1 with the passivant.", "HSE06": 8.7, "HISS": 9.06, "r²SCAN": 8.91}], "agreement": {"margin": 0.05, "all methods": {"on_each_member's_sign": {"agree": 2, "disagree": 0}, "on_each_pair's_order": {"agree": 0, "disagree": 0, "too_close_to_tell": 1}}, "HISS against HSE06": {"on_each_member's_sign": {"agree": 2, "disagree": 0}, "on_each_pair's_order": {"agree": 0, "disagree": 0, "too_close_to_tell": 1}, "mean_difference": 0.365, "mean_absolute_difference_as_percent_of_the_mean_size": 4.2, "mean_absolute_difference_in_changes_between_members_as_percent_of_their_mean_size": null}, "r²SCAN against HSE06": {"on_each_member's_sign": {"agree": 2, "disagree": 0}, "on_each_pair's_order": {"agree": 0, "disagree": 0, "too_close_to_tell": 1}, "mean_difference": 0.215, "mean_absolute_difference_as_percent_of_the_mean_size": 2.5, "mean_absolute_difference_in_changes_between_members_as_percent_of_their_mean_size": null}}}, {"quantity": "the energy that passivation takes up, in eV, with atoms exchanged with their elements and the Fermi level at mid-gap in the material that each member names", "methods_and_checks": [{"for": ["0%: a vacancy of N, with GaN"], "about": "Plane-wave PAW DFT, with waves that fade out about a cutoff of 510 eV and end at 561, the one k-point (¼, ¼, ¼) and 0.01 eV of Gaussian smearing. The meta-GGA r²SCAN and the screened hybrid HSE06 each relaxed all the atoms, at a fixed lattice. The learned potential PET-MAD proposed the forms. Each defect is in its lowest held charge, and a group such as OH is whole unless a note says otherwise. A layer's band edges are calculated apart, in the same functional on a k-mesh, and lined up by the potential at its inner atoms. They are the bulk material's, and lack a thin layer's confinement, though a monolayer's are those of the lone sheet. A crystal's have r²SCAN's shift from spin–orbit coupling, which nothing else has, and a glass's lie in the tails of its bands. Against 10 measured activation energies of H₂'s reaction with dangling bonds and of the H's loss, with zero-point terms, HSE06 was 0.35 eV off on average (16% of their size). That missed our marks, but beat predicting no change between like cases. The others' mean misses were: HISS 0.36 eV (17%), r²SCAN 0.39 eV (18%). At the Si and Ge of a channel, its barriers counted from H₂ in the gas were on average 0.33 eV too low (21%), and its energies to free an H atom 0.48 eV too high (18%). Some of the measured barriers count from H₂ dissolved in the oxide, which could move that first error by 0.1 eV (6%) either way. Those are all in Si, SiGe, SiC or SiO₂, and no other material's, passivant's or step's energy was checked. r²SCAN's anharmonic X–H stretches were on average 2.6% from 12 measured ones, some of them on free surfaces. That failed our check, as it did no better between like cases than predicting no change. Against 10 measured levels of dangling bonds at Si and SiC under SiO₂, HSE06 was 0.58 eV off on average (28% of the gap). That failed our check, as it did no better between like cases than predicting no change. On Si its +1/0 levels were on average 0.31 eV too low (28%), and its 0/−1 levels 0.13 eV too high (12%). On SiC those of a C adatom over a second-layer C, which may not be the measured centre, were 2.01 eV too high (62%). On the hollow site, which was tried afterwards, its +1/0 level was 0.43 eV too low (13%), and its 0/−1 level 0.92 eV too high (28%). Against 46 measured levels of main-group defects in bulk crystals, placed in the middle of such stacks' channels, HSE06 gave a value for 43, and was 0.13 eV off on average (7% of the gap). That missed our marks, but beat predicting no change between like cases. Against 24 measured levels of transition metals placed likewise, HSE06 was 0.18 eV off on average (13% of the gap). That passed our check. Against 9 measured levels in insulators, which are less surely assigned, HSE06 gave a value for 7, and was 0.54 eV off on average (8% of the insulator's calculated gap), mostly too low. That missed our marks, but beat predicting no change between like cases. Against 36 measured valence offsets at insulators, HSE06 was 0.73 eV off on average (36% of their size), mostly too low. That missed our marks, but beat predicting no change between like cases. HSE06's isotropic hyperfine couplings were a median of 22% from 9 measured ones. That missed our marks, but beat predicting no change between like cases. For Si₃N₄ on the polar faces of GaN, the HSE06 barrier for holes from amorphous Si₃N₄ into GaN, at its (0001) face, is 0.10 eV (23%) over the median of 4 laboratories' measurements, which span 1.6 eV. For Si₃N₄ on the polar faces of GaN, the HSE06 barrier for holes from GaN into amorphous Si₃N₄, at its (000-1) face, is 0.51 eV (11% of the latter layer's calculated gap) under the median of 2 laboratories' measurements. At the nitride's K centre (a dangling bond on Si with three N behind it), HSE06 had the neutral's spin on that Si, as measured, at 6 of 6 sites, and the measured negative U at 2 of 6 sites (with no value at 1). The mean of its two levels was 1.22 eV too low (27% of the gap). This is no independent check. "}, {"for": ["25%: a vacancy of N, with Al₀.₂₅Ga₀.₇₅N"], "about": "Plane-wave PAW DFT, with waves that fade out about a cutoff of 510 eV and end at 561, the one k-point (¼, ¼, ¼) and 0.01 eV of Gaussian smearing. The meta-GGA r²SCAN and the screened hybrid HSE06 each relaxed all the atoms, at a fixed lattice. The learned potential PET-MAD proposed the forms. Each defect is in its lowest held charge, and a group such as OH is whole unless a note says otherwise. A layer's band edges are calculated apart, in the same functional on a k-mesh, and lined up by the potential at its inner atoms. They are the bulk material's, and lack a thin layer's confinement, though a monolayer's are those of the lone sheet. A crystal's have r²SCAN's shift from spin–orbit coupling, which nothing else has, and a glass's lie in the tails of its bands. Against 10 measured activation energies of H₂'s reaction with dangling bonds and of the H's loss, with zero-point terms, HSE06 was 0.35 eV off on average (16% of their size). That missed our marks, but beat predicting no change between like cases. The others' mean misses were: HISS 0.36 eV (17%), r²SCAN 0.39 eV (18%). At the Si and Ge of a channel, its barriers counted from H₂ in the gas were on average 0.33 eV too low (21%), and its energies to free an H atom 0.48 eV too high (18%). Some of the measured barriers count from H₂ dissolved in the oxide, which could move that first error by 0.1 eV (6%) either way. Those are all in Si, SiGe, SiC or SiO₂, and no other material's, passivant's or step's energy was checked. r²SCAN's anharmonic X–H stretches were on average 2.6% from 12 measured ones, some of them on free surfaces. That failed our check, as it did no better between like cases than predicting no change. Against 10 measured levels of dangling bonds at Si and SiC under SiO₂, HSE06 was 0.58 eV off on average (28% of the gap). That failed our check, as it did no better between like cases than predicting no change. On Si its +1/0 levels were on average 0.31 eV too low (28%), and its 0/−1 levels 0.13 eV too high (12%). On SiC those of a C adatom over a second-layer C, which may not be the measured centre, were 2.01 eV too high (62%). On the hollow site, which was tried afterwards, its +1/0 level was 0.43 eV too low (13%), and its 0/−1 level 0.92 eV too high (28%). Against 46 measured levels of main-group defects in bulk crystals, placed in the middle of such stacks' channels, HSE06 gave a value for 43, and was 0.13 eV off on average (7% of the gap). That missed our marks, but beat predicting no change between like cases. Against 24 measured levels of transition metals placed likewise, HSE06 was 0.18 eV off on average (13% of the gap). That passed our check. Against 9 measured levels in insulators, which are less surely assigned, HSE06 gave a value for 7, and was 0.54 eV off on average (8% of the insulator's calculated gap), mostly too low. That missed our marks, but beat predicting no change between like cases. Against 36 measured valence offsets at insulators, HSE06 was 0.73 eV off on average (36% of their size), mostly too low. That missed our marks, but beat predicting no change between like cases. HSE06's isotropic hyperfine couplings were a median of 22% from 9 measured ones. That missed our marks, but beat predicting no change between like cases. For Si₃N₄ on the polar faces of Al₀.₂₅Ga₀.₇₅N, the HSE06 barrier for holes from Al₀.₂₅Ga₀.₇₅N into amorphous Si₃N₄, at its (0001) face, is 0.83 eV (19% of the latter layer's calculated gap) under one laboratory's measurement. For Si₃N₄ on the polar faces of Al₀.₂₅Ga₀.₇₅N, the HSE06 barrier for electrons from Al₀.₂₅Ga₀.₇₅N into amorphous Si₃N₄, at its (0001) face, is 0.70 eV (94%) over one laboratory's measurement. At the nitride's K centre (a dangling bond on Si with three N behind it), HSE06 had the neutral's spin on that Si, as measured, at 6 of 6 sites, and the measured negative U at 2 of 6 sites (with no value at 1). The mean of its two levels was 1.22 eV too low (27% of the gap). This is no independent check. "}], "members": [{"member": "0%: a vacancy of N, with GaN", "note": "At mid-gap HSE06 has the charge +1 when bare, and +1 with the passivant.", "HSE06": -5.99, "HISS": -6.54, "r²SCAN": -6.09}, {"member": "25%: a vacancy of N, with Al₀.₂₅Ga₀.₇₅N", "note": "At mid-gap HSE06 has the charge +1 when bare, and +1 with the passivant.", "HSE06": -5.98, "HISS": -6.53, "r²SCAN": -6.09}], "agreement": {"margin": 0.05, "all methods": {"on_each_member's_sign": {"agree": 2, "disagree": 0}, "on_each_pair's_order": {"agree": 0, "disagree": 0, "too_close_to_tell": 1}}, "HISS against HSE06": {"on_each_member's_sign": {"agree": 2, "disagree": 0}, "on_each_pair's_order": {"agree": 0, "disagree": 0, "too_close_to_tell": 1}, "mean_difference": -0.55, "mean_absolute_difference_as_percent_of_the_mean_size": 9.2, "mean_absolute_difference_in_changes_between_members_as_percent_of_their_mean_size": null}, "r²SCAN against HSE06": {"on_each_member's_sign": {"agree": 2, "disagree": 0}, "on_each_pair's_order": {"agree": 0, "disagree": 0, "too_close_to_tell": 1}, "mean_difference": -0.105, "mean_absolute_difference_as_percent_of_the_mean_size": 1.8, "mean_absolute_difference_in_changes_between_members_as_percent_of_their_mean_size": null}}}]}